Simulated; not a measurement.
{"formula": "CsZrF5", "space_group": "P4/mmm", "property": "spin–orbit splittings at the band edges", "method": {"name": "r²SCAN with spin–orbit coupling", "program": "dft", "known_error": "In our tests on 11 semiconductors with no atom heavier than tellurium, r²SCAN's split-off energies were typically 5% under the measured ones (in Carrier and Wei, arXiv:cond-mat/0403409), while its gaps are usually too narrow, and its spin splittings have had only one test against measurement (Sakano et al., arXiv:1205.3005)."}, "notes": ["The bands, and so the gap, were made self-consistent with spin–orbit coupling, with no atom moved.", "The crystal has an inversion, which with time reversal keeps every level twofold, so no band's spins are split.", "The remaining notes are on the crystal's structure and ground state.", "The gap of a halide in r²SCAN is typically 25 to 35% too narrow, by our tests."], "caution": "The crystal's structure or ground state is in some doubt; see the notes after the results.", "values": {"r²SCAN_gap_without_the_coupling_eV": 6.72, "r²SCAN_gap_with_the_coupling_eV": 6.69, "valence_top_at": "Z", "conduction_bottom_at": "Γ", "valence_spin_splitting_meV": 0, "valence_spin_splitting_coefficient_α_eV_Å": 0, "conduction_spin_splitting_meV": 0, "conduction_spin_splitting_coefficient_α_eV_Å": 0}, "structure": {"cell": {"a": 6.043, "c": 4.188}, "sites": [["Cs", "1a", 0, 0, 0], ["Zr", "1d", 0.5, 0.5, 0.5], ["F", "1c", 0.5, 0.5, 0], ["F", "4k", 0.2679, 0.2679, 0.5]], "relaxed_in": "r²SCAN", "starting_structure": "a calculated one from the Alexandria database"}, "ground_state": {"method": "r²SCAN", "program": "dft", "energy_above_hull_meV_per_atom": 68, "magnetic_order": "none"}, "notes_on_the_results": {"notes": ["Without the coupling, neither edge is a threefold level that lies clear of the other bands, so no split-off energy is given.", "The remaining notes are on the crystal's structure and ground state.", "The crystal's relaxation began in space group Imma with 14 atoms in the primitive cell, and ended within 0.03 Å of the higher symmetry of space group P4/mmm.", "The crystal lies 68 meV per atom above another structure of this formula, one built by analogy with a form of CsTbF₅, in space group Cmce."]}, "run_times": {"this_property": ["r²SCAN+SOC single point with band energies (7 atoms, 54 k-points, with a search for the band edges over many further k-points): 4 s on 16 vCPUs (AMD EPYC)."]}}